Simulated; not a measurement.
{"formula": "CrB4", "space_group": "Pnnm", "property": "phonon spectrum", "method": {"name": "harmonic phonons by finite displacements in r²SCAN", "program": "The DFT code for the forces and phonopy 4.13 for the interpolation, with our own scripts for the force constants and sums", "known_error": "In our tests on crystals that r²SCAN makes metals without moments, the entropy at 298 K was typically 2% from the measured one and at worst 13% too low (13 crystals), the highest optical frequency at Γ, without any longitudinal shift, typically 4% and at worst 14% (14), and the zone's boundary wasn't tested."}, "notes": ["The force constants are from frozen waves at 10 distinct wavevectors, on a superlattice that is at least 10 Å across.", "The electrons are smeared by 0.15 eV, which weakens any anomaly that comes from the Fermi surface.", "The sums over the modes are given whether or not the crystal survives to each temperature, and leave out anharmonicity, thermal expansion and the electrons' part.", "The k-points can move a metal's low modes far: in our tests a denser mesh raised one by half in one metal, and made a large imaginary one real in another.", "An instability that the Fermi surface causes between the calculated wavevectors could be missed, as could a weak one to a uniform strain.", "The Debye temperature is that of a Debye spectrum with the same mean frequency, and can lie far from the usual one, which rests on the sound waves.", "The dispersion's lines are in the reciprocal axes of the conventional cell, and run from Γ up to the wave that doubles the primitive cell. A point with * is interpolated, which is least sure for the lowest branches, and can make a real mode imaginary.", "Wavevectors q are in the reciprocal axes of the conventional cell."], "values": {"has_imaginary_modes": false, "highest_frequency_cm-1": 951, "optical_frequencies_at_gamma_cm-1": [251, 339, 377, 377, 386, 434, 442, 448, 467, 480, 534, 582, 587, 598, 627, 629, 648, 689, 703, 707, 724, 745, 766, 853, 899, 935, 950], "frequencies_at_zone_boundary_cm-1": {"q = (0, 1/2, 0)": [221, 221, 227, 227, 375, 375, 407, 407, 429, 429, 452, 452, 538, 538, 557, 557, 640, 640, 662, 662, 677, 677, 682, 682, 767, 767, 898, 898, 951, 951], "q = (1/2, 0, 0)": [243, 243, 255, 255, 341, 341, 402, 402, 416, 416, 462, 462, 535, 535, 577, 577, 627, 627, 664, 664, 681, 681, 726, 726, 756, 756, 896, 896, 930, 930], "q = (1/2, 1/2, 0)": [279, 279, 293, 293, 400, 400, 426, 426, 426, 426, 453, 453, 466, 466, 582, 582, 639, 639, 646, 646, 664, 664, 712, 712, 722, 722, 916, 916, 922, 922], "q = (1/2, 0, 1/2)": [279, 279, 370, 370, 392, 392, 411, 411, 437, 437, 536, 536, 644, 644, 651, 651, 654, 654, 677, 677, 681, 681, 725, 725, 731, 731, 881, 881, 949, 949], "q = (1/2, 1/2, 1/2)": [314, 314, 357, 357, 395, 395, 428, 428, 449, 449, 500, 500, 626, 626, 643, 643, 655, 655, 679, 679, 689, 689, 723, 723, 766, 766, 888, 888, 931, 931], "q = (0, 1/2, 1/2)": [337, 337, 362, 362, 392, 392, 431, 431, 456, 456, 487, 487, 618, 618, 635, 635, 655, 655, 685, 685, 689, 689, 738, 738, 738, 738, 890, 890, 910, 910], "q = (0, 0, 1/2)": [354, 354, 370, 370, 372, 372, 413, 413, 445, 445, 523, 523, 600, 600, 645, 645, 647, 647, 684, 684, 694, 694, 723, 723, 738, 738, 886, 886, 937, 937]}, "dispersion_cm-1": {"(ζ, 0, 0)": {"ζ = 0": [0, 0, 0, 251, 339, 377, 377, 386, 434, 442, 448, 467, 480, 534, 582, 587, 598, 627, 629, 648, 689, 703, 707, 724, 745, 766, 853, 899, 935, 950], "ζ = 1/4*": [132, 136, 202, 277, 327, 383, 394, 402, 415, 452, 458, 469, 473, 547, 565, 584, 624, 628, 630, 661, 678, 693, 699, 743, 751, 765, 868, 904, 929, 944], "ζ = 1/2": [243, 243, 255, 255, 341, 341, 402, 402, 416, 416, 462, 462, 535, 535, 577, 577, 627, 627, 664, 664, 681, 681, 726, 726, 756, 756, 896, 896, 930, 930]}, "(0, ζ, 0)": {"ζ = 0": [0, 0, 0, 251, 339, 377, 377, 386, 434, 442, 448, 467, 480, 534, 582, 587, 598, 627, 629, 648, 689, 703, 707, 724, 745, 766, 853, 899, 935, 950], "ζ = 1/4*": [121, 124, 217, 268, 306, 370, 398, 402, 439, 441, 444, 464, 503, 532, 576, 580, 622, 628, 647, 653, 679, 697, 702, 709, 730, 780, 872, 901, 945, 950], "ζ = 1/2": [221, 221, 227, 227, 375, 375, 407, 407, 429, 429, 452, 452, 538, 538, 557, 557, 640, 640, 662, 662, 677, 677, 682, 682, 767, 767, 898, 898, 951, 951]}, "(0, 0, ζ)": {"ζ = 0": [0, 0, 0, 251, 339, 377, 377, 386, 434, 442, 448, 467, 480, 534, 582, 587, 598, 627, 629, 648, 689, 703, 707, 724, 745, 766, 853, 899, 935, 950], "ζ = 1/4*": [216, 219, 274, 302, 339, 384, 402, 440, 469, 483, 493, 522, 523, 562, 573, 609, 623, 652, 660, 667, 703, 709, 710, 713, 735, 756, 871, 896, 937, 944], "ζ = 1/2": [354, 354, 370, 370, 372, 372, 413, 413, 445, 445, 523, 523, 600, 600, 645, 645, 647, 647, 684, 684, 694, 694, 723, 723, 738, 738, 886, 886, 937, 937]}}, "density_of_states": {"bin_width_cm-1": 50, "percent_of_modes": [0, 0, 0, 1, 2, 4, 6, 7, 10, 7, 5, 5, 10, 15, 10, 3, 0, 5, 8, 0]}, "mean_frequency_cm-1": 584, "mean_frequency_by_element_cm-1": {"Cr": 369, "B": 637}, "debye_temperature_of_the_mean_frequency_K": 1119, "widest_gap_cm-1": 73, "branch_groups": [{"branches": 26, "range_cm-1": [0, 780], "kinetic_energy_percent": {"B": 77, "Cr": 23}}, {"branches": 4, "range_cm-1": [853, 951], "kinetic_energy_percent": {"B": 99}}], "zero_point_energy_meV_per_atom": 108.5, "vibrational_free_energy_meV_per_atom": {"50 K": 109, "100 K": 108, "200 K": 107, "298 K": 101, "600 K": 56, "1000 K": -54}, "vibrational_entropy_J_per_K_mol_atoms": {"50 K": 0.0, "100 K": 0.5, "200 K": 3.5, "298 K": 7.9, "600 K": 20.3, "1000 K": 31.7}, "isochoric_heat_capacity_J_per_K_mol_atoms": {"50 K": 0.1, "100 K": 1.7, "200 K": 8.1, "298 K": 13.7, "600 K": 21.0, "1000 K": 23.4}, "isochoric_specific_heat_at_298_K_J_per_g_K": 0.717, "mean_on_site_force_constant_N_per_m": {"Cr": 452, "B": 278}, "rms_displacement_along_one_axis_at_298_K_Å": {"Cr": 0.04, "B": 0.059}, "rms_displacement_along_one_axis_at_0_K_Å": {"Cr": 0.031, "B": 0.052}, "rms_displacement_by_axis_at_298_K_Å": {"Cr": {"a": 0.041, "b": 0.037, "c": 0.043}, "B": {"a": 0.061, "b": 0.055, "c": 0.06}}}, "structure": {"cell": {"a": 4.705, "b": 5.445, "c": 2.846}, "sites": [["Cr", "2a", 0, 0, 0], ["B", "4g", 0.1633, 0.3683, 0], ["B", "4g", 0.2256, 0.6804, 0]], "relaxed_in": "r²SCAN", "starting_structure": "a calculated one from the Materials Project"}, "ground_state": {"method": "r²SCAN", "program": "dft", "energy_above_hull_meV_per_atom": 0, "magnetic_order": "none"}, "notes_on_the_results": {"notes": ["The zone's boundary is listed only where a wave doubles the cell. The softest mode there has 56% of its kinetic energy on B and 44% on Cr, and moves the atoms mostly along a. B moves furthest."]}, "run_times": {"this_property": ["r²SCAN single point (10 atoms, 960 k-points): 12 s on 4 vCPUs (Intel Xeon).", "r²SCAN single point, 62 runs: from 7 s (10 atoms, 960 k-points) to 1.9 min (40 atoms, 240 k-points) on 16 vCPUs, summing to 45 min.", "phonopy, phonon spectrum and thermal properties from given force constants (10 atoms): 2 s on 4 vCPUs (AMD EPYC).", "phonopy, phonon density of states from given force constants (10 atoms): 2 s on 4 vCPUs (AMD EPYC).", "phonopy, phonon dispersion from given force constants (10 atoms): 2 s on 4 vCPUs (AMD EPYC).", "Together these used 12 vCPU-hours."]}}